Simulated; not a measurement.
{"formula": "Sc4MgC2Te", "space_group": "P-6m2", "property": "plasma frequency and Fermi velocity", "method": {"name": "r²SCAN", "program": "The DFT code and BoltzTraP2 26.3.1", "known_error": "In our tests on 28 metals, its plasma frequencies missed the measured ones by 13% in the median and were mostly too high, most of all in the magnets Fe and FeSn, at 1.7 and 2.6 times the measured."}, "notes": ["BoltzTraP2 interpolated the bands from 483 irreducible k-points. The sums over the Fermi surface are at 300 K, without spin–orbit coupling. The plasma frequency is Drude's, unscreened. All electrons are taken to have one mean free path λ, which isn't calculated. Correlations that make electrons heavier are left out.", "These are the figures of the magnetic order that is given, and can change much with that order."], "caution": "The crystal's structure or ground state is in some doubt; see the notes after the results.", "structure": {"cell": {"a": 3.446, "c": 14.78}, "sites": [["Sc", "2g", 0, 0, 0.3515], ["Sc", "2h", "1/3", "2/3", 0.1896], ["Mg", "1a", 0, 0, 0], ["C", "2i", "2/3", "1/3", 0.2715], ["Te", "1d", "1/3", "2/3", 0.5]], "relaxed_in": "r²SCAN", "starting_structure": "a calculated one from the Open Quantum Materials Database"}, "values": {"plasma_frequency_eV": 2.58, "rms_fermi_velocity_1e5_m_per_s": 3.91, "resistivity_times_mean_free_path_1e-16_ohm_m2": 34.0, "lowest_plasma_frequency_eV": 0.41, "highest_plasma_frequency_eV": 3.15, "resistivity_times_mean_free_path_along_best_axis_1e-16_ohm_m2": 23.1, "resistivity_times_mean_free_path_along_worst_axis_1e-16_ohm_m2": 640}, "ground_state": {"method": "r²SCAN", "program": "dft", "energy_above_hull_meV_per_atom": 47, "magnetic_order": "antiferromagnetic"}, "notes_on_the_results": {"notes": ["The plasma frequency is 3.15 eV in the ab plane and 0.41 along c, with a root mean square of 2.58. On their own k-mesh, these sums have 0.32 states per eV and atom at the Fermi level.", "The resistivity times λ is 23.1 × 10⁻¹⁶ Ω m² in the ab plane and 640 along c, with a harmonic mean of 34.0.", "The remaining notes are on the crystal's structure and ground state.", "Only some starts reach its moments, and DFT often gives such a metal moments that the real one lacks, so this one's may not be real."]}, "run_times": {"this_property": ["r²SCAN single point with band energies, 5 runs (8 atoms, 784 k-points, spin-polarised): from 22 s (bands at 180 k-points) to 38 s (bands at 483 k-points) on 16 vCPUs (AMD EPYC), summing to 2.5 min.", "BoltzTraP2, band interpolation and Boltzmann transport, 3 runs (8 atoms, 10 bands): from 8 s (88 irreducible k-points) to 8 s (483 irreducible k-points) on 4 vCPUs (AMD EPYC), summing to 24 s.", "Together these used 41 vCPU-minutes."]}}